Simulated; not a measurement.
{"formula": "Ag6AlF12", "space_group": "R-3", "property": "lattice thermal conductivity", "of": {"temperature_K": 300}, "method": {"name": "the phonons' Boltzmann equation with three-phonon, four-phonon and isotope scattering but none by electrons or spins, and wave-like tunnelling between branches, on forces from r²SCAN", "program": "The DFT code, phono3py 4.13 and FourPhonon 1.3, with our own scripts for the force constants", "known_error": "In our tests near 300 K, some in PBEsol, crystals that were too anharmonic for this method or had imaginary modes came out at 0.3 to 4 times the measured value."}, "notes": ["The crystal is taken as perfectly ordered, and any mixing of its elements on one kind of site, as in a solid solution, would usually lower the conductivity, and greatly if their masses differ widely.", "An element's sites are numbered in the order in which the structure lists them.", "The supercells' electrons are smeared by 0.2 eV, which weakens any anomaly that comes from the Fermi surface.", "Wavevectors q are in the reciprocal axes of the conventional cell.", "The remaining notes are on the crystal's structure and ground state.", "Without a U, r²SCAN can turn an insulating oxide or halide with moments into a metal.", "r²SCAN can give a metal moments that are too large, or that the real one lacks, and can choose the wrong order."], "caution": "Some of these results are doubtful; see the notes after them.", "structure": {"cell": {"a": 9.65, "c": 9.801}, "sites": [["Ag", "18f", 0.0482, 0.2598, 0.6595], ["Al", "3a", 0, 0, 0], ["F", "18f", 0.0328, 0.2224, 0.3948], ["F", "18f", 0.0678, 0.1792, 0.8971]], "relaxed_in": "r²SCAN", "starting_structure": "a calculated one from the Alexandria database"}, "values": {"conductivity_W_per_m_K": null}, "ground_state": {"method": "r²SCAN", "program": "dft", "energy_above_hull_meV_per_atom": 10, "magnetic_order": "ferromagnetic", "kind_of_order_is_decided_in_this_method": false}, "notes_on_the_results": {"notes": ["The conductivity isn't settled, since at 300 K the calculated widths of its phonons are on average 20.8% of their frequencies, counting none as over 100%, and we trust this perturbation theory only up to 8%. Without four-phonon scattering, whose calculated rates are unsure once they are so high, the mean width would be 13.7%. The fitted force constants give no imaginary phonon.", "The solution itself came to 0.76 W/(m K), as a mean over directions. That and the figures below may be far off, and count as no values. In our tests, crystals that were too anharmonic mostly came out at 0.4 to 0.9 times their measured conductivities, but CuI at 4 times. The force constants were fitted to the forces in 68 randomly displaced supercells, without the long-range forces of Born charges, which need a gap.", "By direction, the solution came to 0.87 W/(m K) in the plane of a and b, and 0.52 along c.", "The forces are those of the ferromagnetic state that was calculated, at 0 K. Heat that the spins carry is left out, and so is their scattering of phonons. That scattering would lower the lattice's part, above all where the spins are disordered. In r²SCAN the crystal has no gap, or one of under 0.1 eV. Heat that electrons carry, which is most of a good metal's, is left out, and so is their scattering of phonons. In our test, InAs, InSb and black phosphorus, whose calculated gaps are under 0.1 eV, came within 13% of their measured conductivities. Cu, TiC and θ-TaN came within 15% of the lattice's part in published calculations that have that scattering, but W was 4 times as high. Al was about 2 to 3.5 times as high as published even without it. TiN, HfN, TaC and NbC, which were checked for their high values, were 4 to 9 times as high as published lattice parts.", "The heat capacity is 2.67 MJ/(m³ K). In displacements as large as classical thermal motion's, the cubic forces are 25% of the harmonic ones. The strongest bonds set that figure, which says little of a loosely held atom. Over all the modes, most of which carry little heat, the phonons' widths are on average 20.8% of their frequencies, and would be 13.7% without four-phonon scattering. Four-phonon collisions make 30% of the scattering of those that carry the heat.", "Half of the heat is carried by phonons below 34 cm⁻¹, and nine tenths below 188, in a spectrum that reaches 570 and whose widest gap runs from 394 to 527. Half is carried by free paths of over 3.1 nm, in modes that hold 0.73% of the heat capacity. Half is carried by phonons that are faster than 1.4 km/s, and half by those that live longer than 1.8 ps. These medians follow whichever modes still carry the heat, so more scattering can raise them.", "By frequency, in steps of 50 cm⁻¹ from zero, the shares of the heat are 69, 13, 6, 3, 4, 0 and 2%, with 3% above 350. By branch, counted from the lowest at each wavevector, the first 6 carry 26, 23, 19, 1, 1 and 1%, and the other 51 together 29%.", "These are the 8 modes with the largest shares of the heat on this mesh of 375 wavevectors, each with its number of equivalent wavevectors, its frequency, speed and lifetime, and their joint share: branch 3 at q = (1/5, 0, 0), ×6, 34 cm⁻¹, 4.0 km/s, 1.9 ps, 6.3%; branch 1 at q = (1/5, 0, 0), ×6, 10 cm⁻¹, 1.3 km/s, 13 ps, 4.8%; branch 2 at q = (1/5, 0, 0), ×6, 14 cm⁻¹, 1.7 km/s, 7.2 ps, 4.5%; branch 3 at q = (0, 1/5, 1/5), ×6, 39 cm⁻¹, 3.5 km/s, 1.9 ps, 4.0%; branch 3 at q = (1/5, 0, 1/5), ×6, 39 cm⁻¹, 3.4 km/s, 1.8 ps, 3.8%; branch 3 at q = (0, 0, 1/5), ×2, 24 cm⁻¹, 3.4 km/s, 4.4 ps, 3.2%; branch 1 at q = (1/5, 0, 1/5), ×6, 16 cm⁻¹, 1.5 km/s, 6.3 ps, 2.5%; branch 2 at q = (0, 0, 1/5), ×2, 9 cm⁻¹, 1.3 km/s, 21 ps, 2.3%. The modes nearest Γ also stand for the longer waves that the mesh misses, so their shares, and those of the lowest frequencies, depend on the mesh. The four-phonon rates are sampled at random, so the lifetime and share of a mode that is scattered mostly that way can be far off.", "It would be 16% higher without four-phonon scattering, the same with one isotope of each element, and the same by relaxation times, which treat every collision as resisting the flow. Tunnelling between modes gives 70% of it, or 0.53 W/(m K), which is left out of the shares of the heat above. Our own correction for the longest sound waves, which phono3py's mesh samples poorly, gives 5% of the conductivity. In grains of 100 nm, whose walls scatter every phonon, it is 0.74 W/(m K), or 97% as much. That includes 0.53 W/(m K) of tunnelling, which was calculated again with the walls' scattering added to the modes' widths. Of the heat in those grains, tunnelling aside, half is carried below 34 cm⁻¹ and nine tenths below 195, and the lowest three branches carry 66%. With tunnelling, the conductivity within such a grain is 0.86 W/(m K) along a, 0.86 along b and 0.51 along c. Tunnelling isn't calculated again for the mean values without four-phonon scattering and with one isotope of each element, but is held at 0.53 W/(m K).", "By the fitted force constants, the lowest optical mode at Γ is 59 cm⁻¹, moving the atoms mostly perpendicular to c, with 79% of its kinetic energy on F (77% on F2) and 21% on Ag; and the lowest mode of the waves that double the cell, at q = (1/2, 0, 1/2), is 35 cm⁻¹, moving the atoms mostly perpendicular to c, with 69% of its kinetic energy on Ag and 27% on F (17% on F2). Under 40 cm⁻¹ the fit can be off by tens of cm⁻¹, and can hide a weak instability. A mode can be low because its atoms are heavy, so these shares needn't show which atom is held most loosely.", "At 300 K its phonons are strongly damped. Heat then also shifts their frequencies, which is left out, and can change the value by a third or more.", "A separate calculation of its harmonic spectrum, by frozen waves, found no imaginary mode at its own wavevectors.", "The remaining notes are on the crystal's structure and ground state.", "The magnetic order is undecided, since the lowest states are too close to rank with confidence."]}, "run_times": {"this_property": ["Drawing of randomly displaced supercells: 2 s on 4 vCPUs (AMD EPYC).", "r²SCAN single point, 78 runs (spin-polarised): from 45 s (57 atoms, 24 k-points) to 3.2 min (95 atoms, 24 k-points) on 16 vCPUs (AMD EPYC), summing to 2.1 h.", "phono3py and FourPhonon, phonon Boltzmann transport with three-phonon scattering and randomly sampled four-phonon processes, after a fit of force constants to given forces (19 atoms, 375 three-phonon q-points): 4.0 min on 16 vCPUs (Intel Xeon).", "Together these used 34 vCPU-hours."]}}